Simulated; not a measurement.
{"formula": "MnTeSe4", "space_group": "P2/m", "property": "magnetocrystalline anisotropy and orbital moments", "method": {"name": "r²SCAN with spin–orbit coupling, in the projected form, by second variation, summed by tetrahedra", "program": "dft", "known_error": "On 20 ferromagnetic metals in our tests, given their measured structures and orders, it had the measured easy direction for 16 and the anisotropy constant within a factor of two for 10, but another order can reverse its sign. r²SCAN has no unique form for spins that can tilt. On 60 random magnets with small cells, in the DFT code but with smearing, older PAW data and coarser k-meshes, the spin–orbit part in its multicollinear form, which we trust less, differed from the projected form's by a median of 21%, and had the other sign for 6. In the projected form, second variation came within 10% of self-consistent runs for 56 of the 58 of those that had both."}, "notes": ["The anisotropy field is 2K/M, the magnetic hardness is √(K/μ₀M²), and the bound on the energy product is for a coercivity as large as that field.", "The anisotropy is for 0 K, and includes the dipolar energy. We haven't tested the orbital moments against measurements.", "An element's sites are numbered as they come in the structure.", "The remaining notes are on the crystal's structure and ground state.", "Without a U, r²SCAN+rVV10 can turn an insulating sulfide or selenide with moments into a metal, as r²SCAN did GaV₄S₈ in our tests, though most such metals had no gap in HSE06 either.", "r²SCAN+rVV10 can give a metal moments that are too large, or that the real one lacks, and can choose the wrong order."], "values": {"anisotropy_constant_MJ_per_m3": 0.6, "anisotropy_energy_meV_per_magnetic_atom": 0.54, "easy_axis": "[1 0 −0.38]", "hard_axis": "[102]", "direction_is_clear_of_the_k_point_error": true, "anisotropy_field_T": 6.2, "magnetic_hardness_parameter": 3.57, "bound_on_the_energy_product_kJ_per_m3": 12, "spin_magnetisation_T": 0.24, "orbital_moments_μB": {"spins along [1 0 −0.38]": {"Mn": 0.039, "Se1": 0.013, "Se2": 0.015}, "spins along b": {"Mn": 0.032, "Se1": 0.012, "Se2": 0.018}}}, "structure": {"cell": {"a": 5.852, "b": 3.749, "c": 6.572, "beta": 91.09}, "sites": [["Mn", "1a", 0, 0, 0], ["Te", "1f", 0, 0.5, 0.5], ["Se", "2m", 0.2686, 0, 0.3062], ["Se", "2n", 0.2471, 0.5, 0.8629]], "relaxed_in": "r²SCAN+rVV10", "starting_structure": "a calculated one from the Open Quantum Materials Database"}, "ground_state": {"method": "r²SCAN+rVV10", "program": "dft", "energy_above_hull_meV_per_atom": 48, "magnetic_order": "ferromagnetic"}, "notes_on_the_results": {"notes": ["Spin–orbit coupling is added to the collinear state by second variation. In r²SCAN the spin moments within atomic spheres are Mn 3.43, Te 0.03, Se1 −0.09, Se2 −0.14 μB.", "The easiest direction is [1 0 −0.38]. Spins along b cost 0.54 meV per magnetic atom more, and along [102], the hardest, 0.68. The barrier between the first two is K = 0.60 MJ/m³, to within about 0.03 from the k-points and how they are summed.", "In meV per magnetic atom, the energy along b less that along [1 0 −0.38] is made of +0.56 from spin–orbit coupling in second variation with smearing, +0.01 from removing the smearing and −0.03 from the dipolar fields between the atoms (without a sample's shape). Half the change in each element's spin–orbit energy is Mn +0.04, Te +0.01, Se +0.49. That splits what two elements cause together equally between them, and would add up to the first part if second order were exact.", "Orbital moments are means over a site's atoms, projected on orthogonalised (Löwdin) atomic orbitals, in second variation, and positive where parallel to the atom's spin.", "The dipolar part is summed over the spin density of the run without spin–orbit coupling. It leaves out each atom's field on itself, taking an atom to be all the points that lie nearest to it. With touching spheres as the atoms, it would be −0.02 meV per magnetic atom, in place of −0.03.", "In its projected form, r²SCAN sees the spin density only along the direction that is being tested, so a tilt of the spins away from that direction has no exchange field.", "The finest k-mesh has 2,400 points. The directions' energies are summed on it by tetrahedra, which have no smearing but converge more slowly with the k-mesh. The density, the spin and orbital moments and the elements' shares have a Gaussian smearing of 0.1 eV. The PAW data and the cutoff, of 528 eV, are the defaults of the DFT code."]}, "run_times": {"this_property": ["r²SCAN single point (6 atoms, 300 k-points, spin-polarised): 66 s on 4 vCPUs (Intel Xeon).", "NumPy and SciPy, dipolar sum over the spin density: 7 s on 4 vCPUs (Intel Xeon).", "r²SCAN single point with force-theorem magnetic anisotropy, continued from the converged state (6 atoms, 300 k-points, 2,400-point k-mesh for the non-self-consistent bands, spin-polarised): 9.1 min on 4 vCPUs (Intel Xeon).", "Together these used 41 vCPU-minutes."]}}